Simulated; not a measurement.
{"subject": "A step of wet etching: the Si–H bond of Si(SiH₃)₃–H, attacked in water by H₃PO₄, with 3 further water molecules", "context": "The cluster is a free molecule that stands for one site of silicon, with no lattice to hold it. The etchant is met in hot phosphoric acid. Clusters and etchants are crossed systematically, so this needn't be a workable etch, and one step's rate isn't a film's etch rate.", "cluster_smiles": "[SiH3][Si:1]([SiH3])([SiH3])[H:2]", "etchant_smiles": "[OH:3]P(O)(O)=O", "numbered_atoms": "1 is the centre, 2 leaves it, and 3 or an atom like it attacks. Protons on N, O, S and halogens are free to move, so the names are of the starting forms.", "total_charge": 0, "method": {"search": "A learned potential (OrbMol-v2), with a correction for the solvent that we fitted to DFT, searched at random for the complexes, intermediates and saddles, with protons passing directly or by way of the other molecules. It kept only paths on which the named etchant breaks the named bond, though a water may bind the centre too, and which leave the cluster's other bonds whole. So an attack by another of the molecules, on another bond or on a capping group may be faster. Most of that search ran on a quicker network that we taught to copy the potential, which then refined the lowest. All structures are closed shells, so no path by way of radicals, or of the solid's own electrons and holes, was searched.", "structures_and_vibrations": "B3LYP-D4 in PySCF, in a C-PCM continuum of water with SMD's radii (but at least 2 Å for metals), then converged the lowest candidates, followed each saddle downhill to both its ends by relaxations in short steps, and gave the vibrations, by differences of its forces. Its basis is def2-SVP on H to F, and def2-TZVP on heavier atoms without the main groups' f functions, with diffuse functions on N, chalcogens and halogens. Every structure, vibration and energy here is from DFT or beyond. ", "energies": "Final energies are single points by PySCF, in the def2-TZVPD basis with density fitting, in SMD's continuum of water at 25 °C, with SMD18's radii for Br and I and at least 2 Å for each metal. Elements past Kr have def2's scalar-relativistic core potentials, and there is no other relativity, no spin–orbit coupling and no counterpoise correction. The second continuum is C-PCM, with 1.2 times the van der Waals radii (1.32 Å for H, and at least 2.4 Å for metals) and no surface tensions. The values in a vacuum are on the same structures. There most ions with two or more negative charges don't bind their last electrons, which only the basis holds in. CCSD(T) is a composite estimate of its basis limit in a vacuum, with ωB97M-V's solvation energy added: Hartree–Fock in quadruple zeta, MP2's correlation extrapolated from triple and quadruple zeta (both by PySCF), and Psi4's DLPNO-CCSD(T) less its local MP2 in triple zeta, with its normal cut-offs, but for a tight one on pairs and looser ones on triples. The bases are jun-cc-pV(n+d)Z for H, B to F and Al to Cl, cc-pwCVnZ for the d block, and aug-cc-pwCVnZ less its highest diffuse shell for the heavier p block, with core potentials from Cu on. The d block's outer cores and the heavier p block's d shells are correlated, and other cores are frozen. On 14 small reactions of ours, the local approximation was 0.014 eV (0.6% of their mean size) from canonical CCSD(T) on average, and at most 0.04 eV (3%), and bound every complex a little too weakly.", "charges_and_bond_orders": "Charges, Wiberg's bond orders (both in intrinsic atomic orbitals) and frontier levels are ωB97M-V's in SMD. Atoms are numbered by their lines in that point's own structure, and angles are in degrees.", "free_energies": "A free energy adds to each method's energy the zero-point and thermal terms of a rigid rotor and harmonic oscillator, with Grimme's free-rotor entropy for soft modes, at 1 mol/L. Each state is the lowest arrangement that was found for it, with no symmetry number or entropy of conformers, so values are for one bond. Changes of conformer and of hydrogen bonds, the moves of protons away from an intermediate's centre or within the reactants' and products' complexes, and a metal's uptake of water are all taken to be fast.", "barriers_and_rates": "The barrier is the largest rise in free energy along the path, from the separate reactants, their complex, or any intermediate that is reached before that rise's top. B3LYP-D4, with estimated thermal terms, judges which minima off the path are so reached. But where such a minimum seemed deep enough to raise the barrier, and its way in lay within about 30 kJ/mol of that top, ωB97M-V at 25 °C settles it for all methods. Every method's barrier is along the path that is lowest by ωB97M-V, which needn't be its own lowest. Rates are Eyring's, with no tunnelling or recrossing. The continuum is that of pure water at 25 °C at every temperature, which is a rough stand-in for a hot or concentrated bath, and its own entropy is counted in the energy. Bringing molecules together costs a gas's entropy here, so a barrier from the separate reactants probably grows too fast with temperature, by roughly 15 kJ/mol in 100 K, and these rates give no reliable activation energy."}, "known_errors": "These calculations missed their check against measurements, in every method. On 31 measured rates of molecules in water, ωB97M-V's barriers are 13 kJ/mol (17%) off on average, which is over a hundredfold in rate. It orders 49 of 53 clearly different pairs of molecules' rates rightly, but its differences are about as far off as the measured ones are large. Against 19 etch rates of Si, Ge and their compounds, each taken as one site's barrier, it's 27 kJ/mol (30%) off, and orders only 16 of 21 clear pairs rightly, so it doesn't predict selectivities. Its 22 activation energies are 30 kJ/mol (51%) too low on average. No molecule tested an oxidation, fluoride's attack on Si, or any bond of Si or Ge but Si–O, and nothing tested HfO₂, ZrO₂, a low-k film or any III–V compound but AlN. For Si–Si and Si–H bonds, ωB97M-V's barriers are 4 kJ/mol (5%) off on average against five etch rates of silicon, in baths with no oxidant. In our own tests, three new searches in place of the one, with an earlier and less thorough way of following them up, moved 102 barriers by 4 kJ/mol (6%) on average, 13 of them by over 10, and by at most 26. Converging and vibrating the structures again in a triple-zeta basis on every atom moved 21 smaller cases' barriers by 1.2 kJ/mol (1.4%) on average, and by at most 4. The forces leave out the grid's response. Adding it, on a finer grid, moved 34 structures' free energies by 0.3 kJ/mol on average (0.4% of a typical barrier), and by at most 3.", "separate_reactants": {"about": "The zero of every level is the cluster alone at 1 mol/L, and the etchant together with its waters at 1 mol/L, each in the continuum.", "cluster": {"centre": "Si2", "centre's_charge": -0.0, "centre's_neighbours": [{"atoms": "Si2–H8", "group": "H, which leaves", "length_ang": 1.491, "bond_order": 0.96, "charge": -0.09}, {"atoms": "Si2–Si1", "group": "SiH₃", "length_ang": 2.346, "bond_order": 1.0, "charge": 0.41, "angle_from_the_leaving_atom": 109}, {"atoms": "Si2–Si3", "group": "SiH₃", "length_ang": 2.346, "bond_order": 1.0, "charge": 0.41, "angle_from_the_leaving_atom": 109}, {"atoms": "Si2–Si4", "group": "SiH₃", "length_ang": 2.346, "bond_order": 1.0, "charge": 0.41, "angle_from_the_leaving_atom": 109}], "highest_filled_eV": -9.767, "lowest_empty_eV": 1.078}, "etchant_with_its_waters": {"molecules": "H₃PO₄ + 3 H₂O", "highest_filled_eV": -11.023, "imaginary_modes_counted_as_real_per_cm": ["14i"]}}, "mechanism": "direct: no adduct of the new group was found to lie on the path", "lowest_path_found": [{"point": "the reactants' complex", "molecules": "H₃PO₄ + Si₄H₁₀ + 3 H₂O", "free_energy_at_25_C_kJ_per_mol": {"ωB97M-V": 24.8, "PBE0-D3(BJ)": 25.3, "r²SCAN-D4": 27.5, "LC-ωPBE-D3(BJ)": 23.5, "ωB97M-V in C-PCM": 35.3}, "energy_without_thermal_terms_by_ωB97M-V_kJ_per_mol": -29.4, "centre": "Si2", "centre's_charge": -0.0, "centre's_neighbours": [{"atoms": "Si2–H5", "group": "H, which leaves", "length_ang": 1.494, "bond_order": 0.96, "charge": -0.1}, {"atoms": "Si2–Si1", "group": "SiH₃", "length_ang": 2.349, "bond_order": 1.0, "charge": 0.42, "angle_from_the_leaving_atom": 107}, {"atoms": "Si2–Si3", "group": "SiH₃", "length_ang": 2.349, "bond_order": 1.0, "charge": 0.42, "angle_from_the_leaving_atom": 107}, {"atoms": "Si2–Si4", "group": "SiH₃", "length_ang": 2.346, "bond_order": 1.0, "charge": 0.41, "angle_from_the_leaving_atom": 107}], "imaginary_modes_counted_as_real_per_cm": ["8i"]}, {"point": "saddle 1", "what": "Between the two ends of its descents, Si2–O10 forms, Si2–H5 breaks, H26 moves from O11 to H5 and H27 moves from O12 to O11.", "unstable_mode_per_cm": "654i", "that_mode_mostly_changes": ["H5–H26", "Si2–H5", "O11–H26"], "free_energy_at_25_C_kJ_per_mol": {"ωB97M-V": 117.6, "PBE0-D3(BJ)": 111.5, "r²SCAN-D4": 108.8, "LC-ωPBE-D3(BJ)": 115.0, "ωB97M-V in C-PCM": 132.9}, "energy_without_thermal_terms_by_ωB97M-V_kJ_per_mol": 78.2, "centre": "Si2", "centre's_charge": 0.3, "centre's_neighbours": [{"atoms": "Si2–H5", "group": "H, which leaves", "length_ang": 1.762, "bond_order": 0.42, "charge": -0.3}, {"atoms": "Si2–Si1", "group": "SiH₃", "length_ang": 2.338, "bond_order": 0.97, "charge": 0.39, "angle_from_the_leaving_atom": 83}, {"atoms": "Si2–Si3", "group": "SiH₃", "length_ang": 2.333, "bond_order": 0.97, "charge": 0.41, "angle_from_the_leaving_atom": 81}, {"atoms": "Si2–Si4", "group": "SiH₃", "length_ang": 2.337, "bond_order": 0.97, "charge": 0.39, "angle_from_the_leaving_atom": 83}, {"atoms": "Si2–O10", "group": "O(P)", "length_ang": 1.874, "bond_order": 0.4, "charge": -1.0, "hydrogen_bonds_accepted": 0, "angle_from_the_leaving_atom": 177}], "other_changing_bonds": [{"atoms": "H5–H26", "length_ang": 1.138, "bond_order": 0.27}, {"atoms": "O11–H26", "length_ang": 1.11, "bond_order": 0.54}, {"atoms": "O11–H27", "length_ang": 1.035, "bond_order": 0.64}, {"atoms": "O12–H27", "length_ang": 1.52, "bond_order": 0.19}]}, {"point": "the products' complex", "molecules": "Si₄H₁₁PO₄ + H₂ + 3 H₂O", "free_energy_at_25_C_kJ_per_mol": {"ωB97M-V": -19.5, "PBE0-D3(BJ)": -15.9, "r²SCAN-D4": -20.9, "LC-ωPBE-D3(BJ)": -21.9, "ωB97M-V in C-PCM": -19.9}, "energy_without_thermal_terms_by_ωB97M-V_kJ_per_mol": -53.6, "centre": "Si2", "centre's_charge": 0.45, "centre's_neighbours": [{"atoms": "Si2–H5", "group": "H₂, which leaves", "length_ang": 4.265, "bond_order": 0, "charge": 0.01}, {"atoms": "Si2–Si1", "group": "SiH₃", "length_ang": 2.352, "bond_order": 0.97, "charge": 0.38}, {"atoms": "Si2–Si3", "group": "SiH₃", "length_ang": 2.352, "bond_order": 0.97, "charge": 0.38}, {"atoms": "Si2–Si4", "group": "SiH₃", "length_ang": 2.346, "bond_order": 0.98, "charge": 0.4}, {"atoms": "Si2–O10", "group": "O(P)", "length_ang": 1.698, "bond_order": 0.66, "charge": -0.96, "hydrogen_bonds_accepted": 0}]}], "barrier": {"at_25_C_kJ_per_mol": {"ωB97M-V": 117.6, "PBE0-D3(BJ)": 111.5, "r²SCAN-D4": 108.8, "LC-ωPBE-D3(BJ)": 115.0, "ωB97M-V in C-PCM": 132.9}, "range_over_the_methods_kJ_per_mol": 24.1, "that_range_as_percent_of_ωB97M-V's_barrier": 20, "by_ωB97M-V_it_runs": "from the separate reactants to saddle 1", "its_parts_by_ωB97M-V_kJ_per_mol": {"energy_in_a_vacuum": 77.6, "the_continuum": 0.6, "zero_point_energy": -10.6, "thermal_enthalpy": 2.8, "minus_T_times_entropy": 47.2}, "the_same_rise_by_the_structures'_B3LYP-D4_kJ_per_mol": 127.3}, "rates": [{"celsius": 25, "barrier_by_ωB97M-V_kJ_per_mol": 117.6, "log10_of_the_rate_per_second_with_1_mol_per_L_of_etchant": {"ωB97M-V": -7.8, "PBE0-D3(BJ)": -6.7, "r²SCAN-D4": -6.3, "LC-ωPBE-D3(BJ)": -7.4, "ωB97M-V in C-PCM": -10.5}, "log10_of_the_dilute_rate_constant_from_the_separate_reactants_by_ωB97M-V_L_per_mol_s": -7.8}, {"celsius": 80, "barrier_by_ωB97M-V_kJ_per_mol": 127.1, "log10_of_the_rate_per_second_with_1_mol_per_L_of_etchant": {"ωB97M-V": -5.9, "PBE0-D3(BJ)": -5.0, "r²SCAN-D4": -4.6, "LC-ωPBE-D3(BJ)": -5.5, "ωB97M-V in C-PCM": -8.2}}, {"celsius": 160, "barrier_by_ωB97M-V_kJ_per_mol": 140.7, "log10_of_the_rate_per_second_with_1_mol_per_L_of_etchant": {"ωB97M-V": -4.0, "PBE0-D3(BJ)": -3.3, "r²SCAN-D4": -2.9, "LC-ωPBE-D3(BJ)": -3.7, "ωB97M-V in C-PCM": -5.9}}], "net_reaction": {"about": "That bond's reaction with the neutral reagent, between separate molecules in the continuum with no explicit water, each at 1 mol/L but for water, which is pure. Against eight measured equilibria, ωB97M-V's net reactions are 28 kJ/mol (109%) too favourable for the four in which HF replaces a borate's OH, and 6 (47%) off on average for the rest.", "smiles": "O=P(O)(O)O + [SiH3][SiH]([SiH3])[SiH3] >> O=P(O)(O)O[Si]([SiH3])([SiH3])[SiH3] + [H][H]", "free_energy_at_25_C_kJ_per_mol": {"ωB97M-V": -34.2, "PBE0-D3(BJ)": -27.0, "r²SCAN-D4": -34.5, "LC-ωPBE-D3(BJ)": -34.4, "CCSD(T)": -32.8, "ωB97M-V in C-PCM": -39.3}, "energy_without_thermal_terms_by_ωB97M-V_kJ_per_mol": -41.8}, "starts_in_the_search": 9459, "series": ["Si–H, with H or SiH₃ on the centre, in which what changes is the number of SiH₃ groups on the centre", "Si–H, with OH or SiH₃ on the centre, in which what changes is the number of SiH₃ groups on the centre", "Si–H, with F or SiH₃ on the centre, in which what changes is the number of SiH₃ groups on the centre", "Si–H, with SiH₃ or GeH₃ on the centre, in which what changes is the number of GeH₃ groups on the centre", "M–H with three M′H₃ groups, in which what changes is the elements M and M′", "Si–H, with SiH₃ or OSiH₃ on the centre, in which what changes is the number of OSiH₃ groups on the centre", "Si(SiH₃)₃–H with each etchant"], "structures_ang": {"the separate cluster": ["Si -0.854 -2.035 -0.219", "Si -0.554 0.232 0.304", "Si -0.176 1.452 -1.663", "Si 1.281 0.477 1.745", "H 0.366 -2.557 -0.890", "H -1.093 -2.835 1.012", "H -2.010 -2.222 -1.136", "H -1.780 0.748 0.977", "H 1.048 0.942 -2.337", "H 0.017 2.896 -1.365", "H -1.322 1.314 -2.602", "H 1.491 1.907 2.096", "H 1.077 -0.292 3.001", "H 2.510 -0.028 1.078"], "the reactants' complex": ["Si -2.039 -1.233 1.985", "Si -2.528 -0.689 -0.247", "Si -1.598 1.316 -1.042", "Si -1.906 -2.474 -1.637", "H -4.011 -0.551 -0.350", "O 0.573 0.290 1.061", "P 1.907 -0.520 1.260", "O 1.828 -1.636 0.162", "O 3.089 0.467 0.896", "O 2.119 -1.091 2.607", "O 2.662 1.769 -1.390", "O 1.890 -0.744 -2.268", "O 0.240 2.453 2.476", "H -0.842 -2.102 2.091", "H -3.194 -1.998 2.533", "H -1.854 -0.029 2.834", "H -2.519 1.879 -2.070", "H -0.282 1.107 -1.690", "H -1.457 2.328 0.036", "H -2.563 -3.736 -1.199", "H -0.436 -2.676 -1.593", "H -2.299 -2.212 -3.048", "H 0.457 1.113 1.636", "H 1.814 -1.313 -0.806", "H 2.960 0.996 0.055", "H 1.919 2.394 -1.348", "H 3.399 2.263 -1.783", "H 2.150 0.192 -2.108", "H 1.002 -0.695 -2.657", "H -0.589 2.867 2.185", "H 0.106 2.266 3.419"], "saddle 1": ["Si -0.276 0.262 -1.941", "Si -0.121 -1.043 -0.008", "Si -1.117 -3.152 -0.038", "Si 1.655 -0.712 1.476", "H 1.094 -1.917 -0.937", "O -0.570 2.196 1.157", "P -1.650 1.236 1.490", "O -1.771 1.181 3.087", "O -3.079 1.644 0.956", "O -1.472 -0.206 0.987", "O 3.043 -1.903 -2.058", "O 3.940 0.484 -1.895", "O -3.858 4.097 1.475", "H 0.974 1.044 -2.149", "H -1.409 1.229 -1.930", "H -0.446 -0.615 -3.133", "H -2.424 -3.233 0.675", "H -1.349 -3.582 -1.446", "H -0.205 -4.150 0.586", "H 2.696 0.157 0.860", "H 1.260 -0.088 2.769", "H 2.303 -2.017 1.787", "H -3.379 4.742 0.930", "H -2.450 0.569 3.421", "H -3.359 2.591 1.165", "H 2.077 -1.916 -1.511", "H 3.405 -0.934 -2.014", "H 2.845 -2.102 -2.992", "H 3.255 1.099 -2.209", "H 4.041 0.692 -0.951", "H -3.654 4.349 2.391"], "the products' complex": ["Si -0.930 -2.507 -2.413", "Si -0.998 -0.895 -0.702", "Si -1.521 -1.900 1.358", "Si -2.537 0.807 -1.192", "H 0.802 1.419 -3.800", "O 2.241 -1.283 0.808", "P 2.011 -0.577 -0.576", "O 2.368 -1.485 -1.686", "O 2.820 0.759 -0.616", "O 0.501 -0.109 -0.580", "O -0.157 2.023 2.203", "O 1.487 -0.052 2.937", "O 1.925 2.819 0.609", "H -2.324 -2.976 -2.637", "H -0.414 -1.918 -3.674", "H -0.093 -3.674 -2.035", "H -0.493 -2.901 1.742", "H -2.832 -2.587 1.214", "H -1.630 -0.880 2.433", "H -2.468 1.851 -0.133", "H -3.906 0.231 -1.214", "H -2.246 1.434 -2.507", "H 1.933 -0.783 1.646", "H 0.802 1.087 -3.116", "H 2.440 1.570 -0.112", "H -0.986 1.809 1.745", "H -0.409 2.638 2.910", "H 0.839 0.661 2.723", "H 1.023 -0.651 3.543", "H 1.616 3.477 -0.033", "H 1.134 2.592 1.156"]}, "run_times": ["search by a learned potential (OrbMol-v2) plus a model of solvation (31 atoms): 780 s on 32 vCPUs (AMD EPYC).", "convergence of saddles, with the descents to their ends, by B3LYP-D4 in C-PCM water, in PySCF, 3 runs (31 atoms): 1,343 to 2,367 s each on 16 vCPUs (AMD EPYC, Intel Xeon).", "relaxation of the lowest candidates by B3LYP-D4 in C-PCM water, in PySCF, 3 runs (31 atoms): 315 to 701 s each on 16 vCPUs (AMD EPYC).", "vibrations by B3LYP-D4 in C-PCM water, in PySCF, 5 runs (31 atoms): 805 to 1,182 s each on 32 vCPUs (AMD EPYC).", "def2-TZVPD single points in PySCF, in four functionals in SMD water, and in ωB97M-V also in C-PCM and a vacuum, 5 runs (31 atoms): 536 to 1,265 s each on 8 vCPUs (AMD EPYC, Intel Xeon).", "search by a learned potential (OrbMol-v2) plus a model of solvation, 3 runs (14 to 20 atoms): 27 to 474 s each on 16 vCPUs (AMD EPYC, Intel Xeon).", "relaxation of the lowest candidates by B3LYP-D4 in C-PCM water, in PySCF, 4 runs (2 to 17 atoms): 12 to 276 s each on 4 vCPUs (AMD EPYC).", "vibrations by B3LYP-D4 in C-PCM water, in PySCF, 3 runs (14 to 20 atoms): 98 to 410 s each on 16 vCPUs (AMD EPYC).", "search by a learned potential (OrbMol-v2) plus a model of solvation, 2 runs (2 to 8 atoms): 13 to 161 s each on 4 vCPUs (AMD EPYC).", "vibrations by B3LYP-D4 in C-PCM water, in PySCF, 2 runs (2 to 8 atoms): 4 to 79 s each on 4 vCPUs (AMD EPYC).", "relaxation of the lowest candidates by B3LYP-D4 in C-PCM water, in PySCF (20 atoms): 424 s on 8 vCPUs (Intel Xeon).", "def2-TZVPD single points in PySCF, in four functionals in SMD water, and in ωB97M-V also in C-PCM and a vacuum, 5 runs (2 to 20 atoms): 5 to 465 s each on 4 vCPUs (AMD EPYC)."]}